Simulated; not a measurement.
{"formula": "La2MgNi4Si3", "space_group": "P-4m2", "property": "plasma frequency and Fermi velocity", "method": {"name": "r²SCAN", "program": "The DFT code and BoltzTraP2 26.3.1", "known_error": "In our tests on 28 metals, its plasma frequencies missed the measured ones by 13% in the median and were mostly too high, most of all in the magnets Fe and FeSn, at 1.7 and 2.6 times the measured."}, "notes": ["BoltzTraP2 interpolated the bands from 765 irreducible k-points. The sums over the Fermi surface are at 300 K, without spin–orbit coupling. The plasma frequency is Drude's, unscreened. All electrons are taken to have one mean free path λ, which isn't calculated. Correlations that make electrons heavier are left out."], "structure": {"cell": {"a": 4.13, "c": 9.779}, "sites": [["La", "2g", 0, 0.5, 0.2581], ["Mg", "1a", 0, 0, 0], ["Ni", "1c", 0.5, 0.5, 0.5], ["Ni", "1d", 0, 0, 0.5], ["Ni", "2g", 0, 0.5, 0.8598], ["Si", "1b", 0.5, 0.5, 0], ["Si", "2g", 0, 0.5, 0.6178]], "relaxed_in": "r²SCAN", "starting_structure": "a calculated one from the Alexandria database"}, "values": {"plasma_frequency_eV": 3.75, "rms_fermi_velocity_1e5_m_per_s": 4.17, "resistivity_times_mean_free_path_1e-16_ohm_m2": 15.3, "lowest_plasma_frequency_eV": 2.59, "highest_plasma_frequency_eV": 4.21, "resistivity_times_mean_free_path_along_best_axis_1e-16_ohm_m2": 12.3, "resistivity_times_mean_free_path_along_worst_axis_1e-16_ohm_m2": 30.1}, "ground_state": {"method": "r²SCAN", "program": "dft", "energy_above_hull_meV_per_atom": 29, "magnetic_order": "none"}, "notes_on_the_results": {"notes": ["The plasma frequency is 4.21 eV in the ab plane and 2.59 along c, with a root mean square of 3.75. On their own k-mesh, these sums have 0.52 states per eV and atom at the Fermi level.", "The resistivity times λ is 12.3 × 10⁻¹⁶ Ω m² in the ab plane and 30.1 along c, with a harmonic mean of 15.3."]}, "run_times": {"this_property": ["r²SCAN single point with band energies (10 atoms, 256 k-points, bands at 56 k-points): 27 s on 4 vCPUs (AMD EPYC).", "r²SCAN single point with band energies, 6 runs (10 atoms, 256 k-points): from 12 s (bands at 126 k-points) to 31 s (bands at 765 k-points) on 16 vCPUs (AMD EPYC), summing to 2.2 min.", "BoltzTraP2, band interpolation and Boltzmann transport, 4 runs (10 atoms, 8 bands): from 3 s (56 irreducible k-points) to 7 s (765 irreducible k-points) on 4 vCPUs (AMD EPYC), summing to 17 s.", "Together these used 38 vCPU-minutes."]}}